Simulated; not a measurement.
{"formula": "Fe4ZnGe", "space_group": "C2/m", "property": "orbital make-up of the electronic states", "method": {"name": "r²SCAN, with Löwdin's projections of the states", "program": "our DFT code", "known_error": "In our tests on 61 crystals, our DFT code and VASP agreed within 0.05 eV on a centre and 1 point on a share nine times in ten, but another choice of orbitals often changes a share by 10 to 60% of itself, and typically moves a centre by 0.1 eV, or by 0.3 for an early metal's d and 0.7 for a metal's p."}, "notes": ["Our DFT code projects the states on free atoms' orbitals, made orthogonal by Löwdin's method, and our own script averages over energy, so counts and shares are approximate.", "A shell's centre is the mean energy of the middle 80% of its filled states, over all its element's atoms, and its marks are the means around their 10% and 90% points. Its count includes its share of the bonds, so a formally empty shell has one too.", "In our tests against measurement (in arXiv:1505.05245 and arXiv:2007.11150), r²SCAN put the d states of Zn and Cd 1.6 to 3.2 eV too high.", "Energies are from the Fermi level, and states are counted down to −12 eV, or −17 for Zn 3d, Ge 4s and Ge 4p. A shell may have gaps between its marks, so its centre is a mean and needn't be a level. Weight in a distant band can pull a mark far out, and the centre too.", "Densities of states are of both spins, and are converged to about 5%, except beside narrow peaks and in dips. Those at the Fermi level are averaged over about 0.1 eV, so beside a steep edge they take in its tail.", "The rest of the states lies in shells that aren't named, such as most elements' outer s, or in no orbital, as between the atoms. Most metals' empty p shells aren't projected on, so their neighbours' counts and shares take in part of that weight.", "The remaining notes are on the crystal's structure and ground state.", "r²SCAN puts the magnetic metals Cr, Fe and Co too low in energy beside many of their compounds, so one that has been made can seem unstable, most of all where that element is among its competing phases.", "r²SCAN can give a metal moments that are too large, or that the real one lacks, and can choose the wrong order."], "structure": {"cell": {"a": 8.714, "b": 4.085, "c": 5.09, "beta": 125.5}, "sites": [["Fe", "4i", 0.3319, 0, 0.654], ["Fe", "4i", 0.3348, 0, 0.155], ["Zn", "2a", 0, 0, 0], ["Ge", "2c", 0, 0, 0.5]], "relaxed_in": "r²SCAN", "starting_structure": "a calculated one from the Alexandria database"}, "values": {"filled_shells": {"Fe 3d": {"electrons_per_atom": 6.8, "centre_eV": -2.56, "lower_mark_eV": -4.6, "upper_mark_eV": -1.0}, "Zn 3d": {"electrons_per_atom": 9.9, "centre_eV": -7.78, "lower_mark_eV": -8.0, "upper_mark_eV": -7.2}, "Ge 4s": {"electrons_per_atom": 1.5, "centre_eV": -9.95, "lower_mark_eV": -11.5, "upper_mark_eV": -3.8}, "Ge 4p": {"electrons_per_atom": 3.5, "centre_eV": -4.66, "lower_mark_eV": -7.5, "upper_mark_eV": -1.4}}, "states_at_the_fermi_level_per_eV_per_atom": 0.29, "mean_states_per_eV_per_atom_in_ranges_from_the_fermi_level": {"−1.5 to 0 eV": 0.93, "−0.3 to 0 eV": 0.29, "0 to 0.3 eV": 0.31, "0 to 1.5 eV": 0.53}, "shares_at_the_fermi_level_percent": {"Fe 3d": 64, "Ge 4p": 14, "Ge 4s": 2, "Zn 3d": 1, "the rest": 19}, "states_at_the_fermi_level_per_eV_per_atom_of_its_element": {"Fe 3d": 0.28, "Zn 3d": 0.01, "Ge 4s": 0.042, "Ge 4p": 0.24}}, "ground_state": {"method": "r²SCAN", "program": "our DFT code", "energy_above_hull_meV_per_atom": 43, "magnetic_order": "ferromagnetic"}, "notes_on_the_results": {"notes": ["Within 1.5 eV of the Fermi level the density of states, per eV and atom and averaged over about 0.1 eV, is highest (2.14) at −1.25 eV. It stays above half of that from −1.48 to −0.88 eV. Within 1.5 eV of the Fermi level it is lowest (0.28) at −0.10 eV.", "The remaining notes are on the crystal's structure and ground state.", "The crystal's relaxation began in space group P-1 with 6 atoms in the primitive cell, and ended within 0.03 Å of the higher symmetry of space group C2/m."]}, "run_times": {"this_property": ["Our DFT code, r²SCAN single point with density of states (6 atoms, 891 k-points, 5,376-point k-mesh for the density of states, spin-polarised): 2.0 min on 16 vCPUs (AMD EPYC)."]}}